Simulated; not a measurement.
{"formula": "HgSnS", "space_group": "Cmcm", "property": "Seebeck coefficient against doping and temperature", "of": {"carriers": "holes"}, "method": {"name": "Boltzmann equation at a constant relaxation time, on r²SCAN's bands with spin–orbit coupling and without rVV10", "program": "The DFT code and BoltzTraP2 26.3.1", "known_error": "In our tests on six undoped semimetals at 300 K, it had the wrong sign in four, and missed the measured coefficients by 9 to 177 μV/K. In later tests with the DFT code on ScAs and WSi₂, whose bands overlap by over 1 eV, it had the right signs, and missed their small coefficients by up to 7 μV/K. Our only test on a doped crystal whose bands overlap by over 0.1 eV in r²SCAN was Cu₃SbSe₄, which is really a semiconductor, and there it missed measured coefficients by up to 340 μV/K."}, "notes": ["BoltzTraP2 interpolated the bands from 706 k-points that symmetry leaves distinct, and misses further points near the edges by about 4 meV.", "Each mass is that of one parabolic band with as many holes and the same conductivity or Seebeck coefficient. Those are of the holes alone, and count the undoped crystal's own among them.", "While one sign of carrier conducts, the coefficient depends on how the relaxation time changes with energy, and not on its length. The second set of values has scattering in proportion to the density of states, which in doped crystals missed measurements by more, nearly always falling short, and sometimes had the wrong sign. Among undoped semimetals it had the measured sign in CoSi, NbP, NbAs, TaAs and ScAs, but on r²SCAN's bands not in Fe₂VAl.", "Doping only moves the Fermi level in the static crystal's bands, which is crude at 10²¹ per cm³. Phonon drag and polarons are left out, and whether the crystal can be so doped or so heated isn't calculated."], "caution": "Some of these results are doubtful; see the notes after them.", "values": {"net_doping_per_cm3": [1e+18, 1e+19, 1e+20, 1e+21], "seebeck_coefficient_microvolt_per_K": {"300 K": [-15, -14, -4, 16], "600 K": [-15, -14, -3, 33], "900 K": [-12, -11, -1, 46]}, "seebeck_coefficient_with_scattering_by_density_of_states_microvolt_per_K": {"300 K": [28, 30, 37, -9], "600 K": [28, 28, 28, -26], "900 K": [17, 17, 16, -30]}, "seebeck_coefficient_by_axis_microvolt_per_K": {"a": {"300 K": [-42, -42, -34, 1], "600 K": [-66, -65, -58, 7], "900 K": [-84, -83, -78, 12]}, "b": {"300 K": [-65, -65, -60, 56], "600 K": [-97, -97, -94, 102], "900 K": [-115, -115, -112, 110]}, "c": {"300 K": [5, 5, 12, 16], "600 K": [20, 20, 27, 31], "900 K": [36, 37, 42, 44]}}, "conductivity_over_relaxation_time_1e18_per_ohm_m_s": {"300 K": [50, 50, 48, 90], "600 K": [54, 54, 53, 88], "900 K": [59, 59, 58, 86]}, "conductivity_over_relaxation_time_by_axis_1e18_per_ohm_m_s": {"a": {"300 K": [28, 28, 23, 16], "600 K": [30, 30, 26, 18], "900 K": [34, 33, 30, 20]}, "b": {"300 K": [24, 23, 17, 9.5], "600 K": [26, 26, 21, 14], "900 K": [30, 30, 25, 18]}, "c": {"300 K": [98, 98, 100, 240], "600 K": [110, 110, 110, 230], "900 K": [110, 110, 120, 220]}}, "undoped_seebeck_coefficient_microvolt_per_K": {"300 K": -15, "600 K": -15, "900 K": -12}, "undoped_seebeck_coefficient_with_scattering_by_density_of_states_microvolt_per_K": {"300 K": 28, "600 K": 28, "900 K": 17}, "undoped_seebeck_coefficient_by_axis_microvolt_per_K": {"a": {"300 K": -42, "600 K": -66, "900 K": -84}, "b": {"300 K": -65, "600 K": -97, "900 K": -115}, "c": {"300 K": 5, "600 K": 20, "900 K": 36}}, "undoped_conductivity_over_relaxation_time_1e18_per_ohm_m_s": {"300 K": 50, "600 K": 54, "900 K": 59}, "undoped_conductivity_over_relaxation_time_by_axis_1e18_per_ohm_m_s": {"a": {"300 K": 28, "600 K": 31, "900 K": 34}, "b": {"300 K": 24, "600 K": 26, "900 K": 30}, "c": {"300 K": 98, "600 K": 110, "900 K": 110}}, "undoped_carriers_of_each_sign_per_cm3": {"300 K": 1.3e+20, "600 K": 1.6e+20, "900 K": 2e+20}, "fermi_level_below_the_valence_band_top_eV": {"300 K": [0.36, 0.36, 0.39, 0.72], "600 K": [0.37, 0.37, 0.41, 0.7], "900 K": [0.38, 0.38, 0.41, 0.68]}, "conductivity_mass_in_electron_masses": {"300 K": [0.11, 0.11, 0.12, 0.31], "600 K": [0.12, 0.12, 0.14, 0.32], "900 K": [0.15, 0.15, 0.16, 0.33]}, "seebeck_mass_in_electron_masses": {"300 K": [0.24, 0.24, 0.26, 0.54], "600 K": [0.26, 0.26, 0.28, 0.55], "900 K": [0.29, 0.3, 0.31, 0.57]}, "highest_power_factor_over_relaxation_time_1e10_W_per_m_K2_s": {"300 K": 2.3, "600 K": 9.4, "900 K": 18}, "doping_at_that_power_factor_per_cm3": {"300 K": 1e+21, "600 K": 1e+21, "900 K": 1e+21}, "seebeck_coefficient_at_that_power_factor_microvolt_per_K": {"300 K": 16, "600 K": 33, "900 K": 46}, "overlap_of_these_bands_eV": 0.49}, "structure": {"cell": {"a": 3.771, "b": 14.245, "c": 5.855}, "sites": [["Hg", "4a", 0, 0, 0], ["Sn", "4c", 0, 0.3249, 0.25], ["S", "4c", 0, 0.7001, 0.25]], "relaxed_in": "r²SCAN+rVV10", "starting_structure": "a calculated one from the Alexandria database"}, "ground_state": {"method": "r²SCAN+rVV10", "program": "dft", "energy_above_hull_meV_per_atom": 83, "magnetic_order": "none"}, "notes_on_the_results": {"notes": ["The undoped crystal's own electrons and holes change the coefficient by 10 μV/K or more up to 10²⁰ per cm³ at 300 K, up to 10²⁰ at 600 K and up to 10²⁰ at 900 K, and the second set's often at heavier doping and lower temperature too. Those values, of which some even have their sign reversed, hang on the overlap, and on giving electrons and holes the same relaxation time. r²SCAN can close a real gap. HSE06 gives these bands no gap.", "The bands have an overlap of 0.49 eV, against an overlap of 0.57 eV without spin–orbit coupling. A narrow gap or an overlap can change much with the method, and these results with it.", "Within 0.3 eV of their top, the valence bands have maxima at a point near k = (0.44, 0, 0) (2 valleys). Here k is in the reciprocal axes of the conventional cell. Valleys with a barrier of under 15 meV between them count as one.", "If the real crystal has a gap, even HSE06 may leave it too narrow or closed, since the structure was relaxed without one, which can move the bonds that set it.", "The undoped values hang on the overlap, and the coefficient above all on the assumption that electrons and holes have the same relaxation time. At 300, 600 and 900 K the two sets disagree even in its sign, so the bands alone don't settle it.", "The values without an axis are for grains of all orientations side by side. It can conduct under 5% as well along b as it does at best, so the coefficient there is of little use, and a few carriers of the other sign can set it.", "The highest power factor is sought among the dopings of 10¹⁷ to 10²¹ per cm³ that give the coefficient the carriers' own sign, and leave the Fermi level within 0.5 eV of the overlap. At 300, 600 and 900 K it is still rising at one of those limits. At 300, 600 and 900 K its coefficient is under 100 μV/K in size, so the carriers' own conduction of heat would leave a poor thermoelectric."]}, "run_times": {"this_property": ["r²SCAN single point, 2 runs (6 atoms): 5 s (60 k-points) and 13 s (648 k-points) on 4 vCPUs (AMD EPYC).", "r²SCAN single point with band energies, 2 runs (6 atoms, 360 k-points): 8 s (bands at 235 k-points) and 14 s (bands at 794 k-points) on 16 vCPUs (AMD EPYC).", "r²SCAN single point with band energies, 2 runs (6 atoms, 360 k-points): 11 s (bands at 13 k-points) and 11 s (bands at 7 k-points) on 4 vCPUs (AMD EPYC).", "r²SCAN+SOC single point with band energies, 4 runs (6 atoms, 360 k-points): from 15 s (bands at 51 k-points) to 28 s (bands at 253 k-points) on 16 vCPUs (AMD EPYC), summing to 93 s.", "BoltzTraP2, band interpolation and Boltzmann transport (6 atoms, 5 bands, 706 irreducible k-points): 21 s on 4 vCPUs (AMD EPYC).", "BoltzTraP2, band interpolation and search for valleys (6 atoms, 5 bands, 706 irreducible k-points): 18 s on 4 vCPUs (AMD EPYC).", "Together these used 36 vCPU-minutes."]}}